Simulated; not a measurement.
{"formula": "Cd5(BO3)3F", "space_group": "Cm", "property": "electronic permittivity and Born charges", "method": {"name": "HSE06 perturbation theory, with the ions held, on the structure from r²SCAN", "program": "dft", "known_error": "In our tests of HSE06 on 19 crystals without moments, the electronic permittivity was typically 2% from the measured one, and at worst 35% too low."}, "notes": ["The indices and the reflectance, at normal incidence, hold well below the gap and above the vibrations, and the polarisability is by Clausius and Mossotti's relation. A single permittivity is a mean over directions, and the single index and the reflectance follow from the mean electronic permittivity. The principal indices are listed lowest first, and the birefringence is their spread.", "Tensors have x along a and y in the plane of a and b, and a Born tensor is that of the atom at its site's listed position, with a row for each direction of the field. An element's sites are numbered in the structure's order.", "The structure's stability wasn't tested in HSE06.", "The remaining notes are on the crystal's structure and ground state.", "The gap of an oxide of Zn, Cd, In or tetravalent Sn in r²SCAN is often half the real one."], "structure": {"cell": {"a": 8.039, "b": 15.888, "c": 3.431, "beta": 99.59}, "sites": [["Cd", "2a", 0, 0, 0], ["Cd", "4b", 0.1076, 0.3813, 0.2874], ["Cd", "4b", 0.2296, 0.1765, 0.6274], ["B", "2a", 0.3512, 0, 0.6775], ["B", "4b", 0.4106, 0.3032, 0.0453], ["O", "2a", 0.1794, 0, 0.5796], ["O", "4b", 0.0497, 0.1448, 0.0613], ["O", "4b", 0.2552, 0.3263, 0.8391], ["O", "4b", 0.4215, 0.2273, 0.2394], ["O", "4b", 0.4373, 0.0753, 0.7259], ["F", "2a", 0.7947, 0, 0.395]], "relaxed_in": "r²SCAN", "starting_structure": "a measured one from the Crystallography Open Database"}, "values": {"electronic_permittivity": 3.24, "refractive_index": 1.8, "principal_refractive_indices": [1.766, 1.802, 1.83], "birefringence": 0.064, "reflectance_below_the_gap": 0.082, "electronic_polarisability_Å3_per_formula_unit": 22.0, "electronic_permittivity_tensor": [[3.32, 0, 0.08], [0, 3.25, 0], [0.08, 0, 3.15]], "born_charges_e": [{"site": "Cd1", "mean": 2.49, "tensor": [[2.35, 0, -0.05], [0, 2.68, 0], [-0.02, 0, 2.43]]}, {"site": "Cd2", "mean": 2.45, "tensor": [[2.52, -0.03, 0.01], [-0.09, 2.26, -0.01], [0.03, 0.03, 2.58]]}, {"site": "Cd3", "mean": 2.43, "tensor": [[2.42, 0.03, 0], [0.04, 2.38, 0.05], [-0.03, 0.04, 2.49]]}, {"site": "B1", "mean": 2.09, "tensor": [[2.6, 0, 0.54], [0, 3.22, 0], [0.46, 0, 0.46]]}, {"site": "B2", "mean": 2.07, "tensor": [[2.75, 0.68, 0.67], [0.46, 2.2, -0.72], [0.72, -0.71, 1.27]]}, {"site": "O1", "mean": -1.88, "tensor": [[-2.56, 0, -0.3], [0, -1.64, 0], [-0.23, 0, -1.44]]}, {"site": "O2", "mean": -1.9, "tensor": [[-2.3, 0.6, -0.06], [0.42, -1.92, -0.1], [-0.08, -0.06, -1.47]]}, {"site": "O3", "mean": -1.91, "tensor": [[-2.3, 0.37, -0.48], [0.39, -1.56, 0.14], [-0.53, 0.1, -1.85]]}, {"site": "O4", "mean": -1.91, "tensor": [[-1.68, -0.09, -0.07], [-0.1, -2.3, 0.5], [-0.08, 0.51, -1.73]]}, {"site": "O5", "mean": -1.89, "tensor": [[-1.8, -0.47, -0.13], [-0.52, -2.45, -0.14], [-0.1, -0.08, -1.41]]}, {"site": "F", "mean": -1.42, "tensor": [[-1.6, 0, -0.07], [0, -1.45, 0], [-0.08, 0, -1.21]]}]}, "ground_state": {"method": "r²SCAN", "program": "dft", "energy_above_hull_meV_per_atom": 1, "magnetic_order": "none"}, "run_times": {"this_property": ["HSE06 single point (18 atoms, 20 k-points): 33 s on 16 vCPUs (Intel Xeon).", "HSE06 DFPT permittivity and Born charges with their ground state (18 atoms, 20 k-points, further k-points of its own for the field's response): 56 s on 16 vCPUs (AMD EPYC).", "Together these used 24 vCPU-minutes."]}}